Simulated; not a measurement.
{"formula": "La3RuZn", "space_group": "P-1", "property": "Mössbauer parameters", "of": {"nucleus": "99Ru"}, "method": {"name": "r²SCAN", "program": "dft", "known_error": "In our tests its isomer shifts missed 11 measured ones by 0.06 mm/s on average, of a range of 1.9."}, "notes": ["The parameters are for atoms at rest. Velocities are for the γ ray of 89.4 keV. The coupling is eQVzz, for the excited level's tabulated quadrupole moment Q of +231 mb (Stone, IAEA, INDC(NDS)-0833, 2021).", "The isomer shift is against Ru metal, from the density at the nucleus by a straight line that is fitted to the measured shifts of 11 sites. Four of those are complex ions, which we calculated in salts of our own choice. We haven't compared this nucleus's calculated couplings with measured ones."], "values": {"sites": {"Ru": {"isomer_shift_mm_per_s": 0.22, "quadrupole_coupling_mm_per_s": -0.88, "Vzz_1e21_V_per_m2": -11.4, "asymmetry": 0.64, "Vzz_axis": "at 83° to its shortest bond (to La)"}}}, "structure": {"cell": {"a": 5.808, "b": 6.777, "c": 8.707, "alpha": 99.93, "beta": 104.72, "gamma": 115.35}, "sites": [["La", "2i", 0.0493, 0.1874, 0.3346], ["La", "2i", 0.275, 0.8336, 0.1116], ["La", "2i", 0.3636, 0.4756, 0.7629], ["Ru", "2i", 0.2355, 0.1606, 0.9632], ["Zn", "2i", 0.3673, 0.7769, 0.4833]], "relaxed_in": "r²SCAN", "starting_structure": "a calculated one from the Alexandria database"}, "ground_state": {"method": "r²SCAN", "program": "dft", "energy_above_hull_meV_per_atom": 47, "magnetic_order": "none"}, "notes_on_the_results": {"notes": ["By Löwdin's projections, Ru's d orbitals hold 7.52 electrons, and dxy + dx²−y² − (dxz + dyz)/2 − dz² is −0.01, with z along the axis of Vzz. These counts move charge from anions to cations, so they compare only between sites with like neighbours, and to about 0.03 electron. A positive imbalance makes Vzz more positive, but uneven p orbitals, which aren't counted, often outweigh it."]}, "run_times": {"this_property": ["r²SCAN single point with electric field gradients, 2 runs (10 atoms): 48 s (770 k-points) and 60 s (1,456 k-points) on 16 vCPUs (AMD EPYC).", "r²SCAN single point (10 atoms, 360 k-points): 37 s on 16 vCPUs (AMD EPYC).", "Together these used 39 vCPU-minutes."]}}